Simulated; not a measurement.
{"film": "amorphous In–Ga oxide (In:Ga = 1:1)", "defect": "one added H", "method": "Plane-wave PAW DFT in VASP 6.6.1, with the potentials In_d, Ga_d_GW, Zn, O and H, at 450 eV, in a periodic amorphous cell of about 72 metal atoms, made self-consistent at the one k-point (¼, ¼, ¼). Each run begins with a rough one in PBEsol, which in a charged cell gives a BRMIX warning, as it starts from neutral atoms. Every run is a single point at a structure that r²SCAN relaxed in our DFT code, in a cell that a learned potential had quenched. A defect's structure is a minimum from a search about one site. It needn't be the lowest there, nor its charge the stable one. The cell has one defect for about 100 O, and a uniform background cancels any charge. Its O are matched to the perfect film's by the least movement, which also names any vacant site, and a distance from the defect is from the nearest of that site and its H. r²SCAN and LAK are meta-GGAs, and HSE06 is a screened hybrid. A shift is a core electron's binding energy, as XPS sees it, less its element's mean in the perfect cell. An initial-state shift has no hole, and is that of the depth of r²SCAN's 1s level, for the metals too. A shift with the hole comes from the cost in total energy of taking an electron from one atom's O 1s, In 3d, Ga 2p or Zn 2p shell and out of the cell, while the valence electrons relax, without spin, and the atoms and the other core electrons are held. That cost less the 1s level's depth is set against its mean over eight O, or two atoms of that metal, drawn at random from the perfect cell, and the difference is added to the initial-state shift. A defect's cell is aligned with the perfect one on the levels of the half of the atoms that lie furthest from the defect. The atoms described are any hydroxyl's O, the nearest metal to any H on metal and, where electrons are trapped, the nearby metal or pair of metals whose spheres gain most s electrons in r²SCAN. Beside an H, those must also match the metals that hold the electrons in our DFT code. If that leaves no O or no metal, the most changed one is added, which is that within 4 Å whose 1s level the defect moves most, up or down. In, Ga and Zn count as bonded to O within 2.65, 2.35 and 2.5 Å, and to H within 2.45, 2.2 and 2.25, and H to O within 1.3.", "film's_making": "The film is modelled by 8 cubic, periodic and stoichiometric cells of 180 atoms, with no surface and no hydrogen of their own. A learned potential cooled each from a melt, at 10 K/ps from 1,900 to 700 K, at no pressure. r²SCAN relaxed the cells to zero pressure, though a cube keeps a shear stress of about 1 GPa, and aged them: it put a vacancy (neutral, and +2) or a proton at each O, or a hydride beside each metal atom, relaxed, undid that and relaxed again, and kept any form that was over 0.04 eV lower with no O–O or metal–metal bond. A wider search can still find lower ones. A sputtered or ALD film isn't made so, and its structure may differ.", "known_errors": "An initial-state shift can have the wrong sign beside a defect: in our first 450 or so defects, r²SCAN's hole added 0.4 to 1.0 eV at a hydroxyl, and took 0.3 to 1.0 eV from a metal with trapped electrons, 0.2 ± 0.1 from a hydride's metal and 0.1 ± 0.2 from an O beside a vacancy. Beside a charged defect that was alone, with no free carriers, the shifts would be roughly 0.2 eV higher for each positive charge and lower for each negative one, which can be 100% of them, and that isn't added. The few drawn atoms leave the zero of the shifts with a hole unsure by about 0.04 eV, or 8% of a shift of 0.5 eV. In five defects' cells, a cutoff of 600 eV or four k-points moved r²SCAN's shifts by at most 0.01 eV, or 2% of their mean size. Between gases, such shifts were within about 5% of those of PySCF with all electrons, though each metal had only two or three gases. No larger cell was tried, and no second code has repeated a film.", "lab_check": "Against hydroxyls' measured O 1s shifts in eight crystalline hydroxides and oxyhydroxides, r²SCAN's were 14% (0.16 eV) off on average, mostly too small, which passes our bar of 25%. LAK's and HSE06's were 12% off. In amorphous InGaZnO₄, ZnGa₂O₄ and ZnAl₂O₄, seven separations of O 1s from a metal's line, less the same in that metal's own oxide, were 92% (0.23 eV) off in r²SCAN, which misses that bar, though the sources themselves scatter by 0.1 to 0.3 eV. The shifts of metal–metal bonds in GaSe and InSe had the right sign and were 33% too small, but are too few for a test. No shift at a vacancy or a hydride was checked.", "series": "XPS shifts: added H atoms in amorphous In–Ga oxide (In:Ga = 1:1)", "cell": {"name": "cell 2, site 133", "atoms_with_no_defect": "In36 Ga36 O108", "side_Å": 13.21, "film's_density_g/cm³": 6.02}, "charge": "+1", "hydrogen_is": "a hydroxyl", "atoms_within_4_Å_of_the_defect_or_described_below,_by_their_numbers_in_this_cell,_xyz_in_Å": "H 180: 0.00 0.00 0.00; O 135: 0.18 0.62 -0.74; O 164: -0.86 -1.48 0.51; In 26: -1.04 -1.83 -1.72; In 2: -1.27 2.25 -0.84; In 10: 2.00 1.80 -0.46; O 99: 1.52 0.26 2.30; O 139: -1.45 2.31 1.28; Ga 63: -2.46 -1.21 1.29; O 120: 2.06 -2.10 0.77; In 19: -0.25 -0.23 3.26; O 108: 0.49 3.31 -0.12; O 133: 3.19 0.04 -1.01; O 172: -2.17 0.08 2.60; In 32: 0.28 -3.20 1.10; O 145: 0.38 -1.05 -3.21; Ga 50: 2.96 -1.81 -0.76; Ga 37: 0.50 0.77 -3.44; O 98: -2.69 -0.66 -2.37; O 143: -1.04 1.73 -3.04; O 173: 0.00 -3.54 -1.01; O 137: 1.95 1.70 -2.71; Ga 49: -0.08 3.58 1.68; O 104: -3.32 1.89 -1.06", "atoms": [{"line": "O 1s of atom 135", "is": "a hydroxyl's O", "neighbours_(and_how_many_O_each_metal_has)": "In at 2.18 Å (6 O), In at 2.19 Å (6 O); H at 0.981 Å", "from_the_defect_Å": 0.98, "in_the_perfect_film": "In at 2.12 Å (5 O), In at 2.19 Å (6 O), In at 2.22 Å (6 O), Ga at 2.22 Å (5 O)", "moved_from_there_Å": 0.4, "initial-state_shift_in_r²SCAN_eV": 0.26, "of_which_the_change_from_the_perfect_film_eV": 0.58, "shift_with_the_hole_eV": {"r²SCAN": 0.78, "LAK": 0.91, "HSE06": 0.78}}, {"line": "In 3d of atom 19", "is": "the most changed metal within 4 Å", "neighbours": "O at 2.06, 2.07, 2.10, 2.10 and 2.42 Å; nearest metal Ga at 3.02 Å", "from_the_defect_Å": 3.28, "in_the_perfect_film": "O at 2.06, 2.13, 2.17, 2.19, 2.32 and 2.39 Å; nearest metal Ga at 2.96 Å", "moved_from_there_Å": 0.58, "initial-state_shift_in_r²SCAN_eV": 0.23, "of_which_the_change_from_the_perfect_film_eV": 0.36, "shift_with_the_hole_eV": {"r²SCAN": 0.2, "LAK": 0.23, "HSE06": 0.19}}], "other_atoms_within_4_Å": {"columns": "the atom (and its neighbours), its distance from the defect in Å, its initial-state shift in r²SCAN, and the change in that from the perfect film, in eV", "rows": ["O 164 (In2Ga, was In3Ga) 1.78 0.18 -0.09", "In 26 (5 O, was 6 O) 2.72 0.39 0.13", "In 2 (6 O, was 5 O) 2.72 -0.10 -0.34", "In 10 (6 O) 2.73 0.03 -0.19", "O 99 (In2Ga) 2.76 -0.10 0.01", "O 139 (InGa2) 3.01 -0.63 -0.70", "Ga 63 (4 O, was 5 O) 3.03 -0.06 0.07", "O 120 (In2Ga) 3.04 -0.37 0.08", "O 108 (In2Ga2) 3.35 -0.18 -0.26", "O 133 (InGa2) 3.35 0.38 -0.02", "O 172 (InGa2, was In2Ga2) 3.39 0.37 0.34", "In 32 (6 O) 3.39 -0.24 -0.10", "O 145 (In2Ga) 3.40 0.20 0.35", "Ga 50 (4 O) 3.56 0.06 0.03", "Ga 37 (4 O, was 5 O) 3.56 0.16 0.28", "O 98 (InGa2) 3.64 -0.15 -0.01", "O 143 (In2Ga2) 3.65 0.24 0.07", "O 173 (In2Ga) 3.68 -0.23 -0.01", "O 137 (InGa3) 3.75 0.25 0.16", "Ga 49 (5 O) 3.95 -0.35 -0.20", "O 104 (In3) 3.97 -0.43 -0.18"]}, "initial-state_shifts_in_r²SCAN_of_the_cell's_107_O_other_than_a_hydroxyl's": {"mean_change_from_the_perfect_film_of_the_13_within_4_Å_eV": -0.02, "greatest_eV": {"here": 0.78, "at_the_same_sites_in_the_perfect_film": 1.05}, "number_over_+0.8_eV": {"here": 0, "at_the_same_sites_in_the_perfect_film": 2}}, "rough_addition_to_the_shifts_beside_the_defect_if_it_were_alone,_with_no_background_or_free_carriers,_as_a_point_charge_in_the_film's_calculated_static_permittivity_eV": 0.2, "mean_seconds_for_one_hole_on_16_vCPUs,_with_the_last_two_starting_from_r²SCAN's_orbitals": {"the start in PBEsol": 289, "r²SCAN": 462, "LAK": 587, "HSE06": 2493}, "run_times": ["r²SCAN ground state, with core levels and field gradients, in VASP, 2 runs (180 to 181 atoms): 407 to 705 s each on 16 vCPUs (AMD EPYC).", "single points with a core hole in r²SCAN, then LAK, then HSE06, in VASP, 2 runs (181 atoms): 2,786 to 4,879 s each on 16 vCPUs (Intel Xeon).", "LAK ground state, with core levels and field gradients, in VASP (181 atoms): 845 s on 16 vCPUs (AMD EPYC).", "HSE06 ground state, with core levels and field gradients, in VASP (181 atoms): 1,978 s on 16 vCPUs (AMD EPYC)."]}